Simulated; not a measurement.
{"formula": "Sr2TiO3F2", "space_group": "P4/nmm", "property": "relaxed structure and formation energy", "method": {"name": "r²SCAN", "program": "dft", "known_error": "On oxides and halides in our tests, it missed measured formation enthalpies by 0.07 eV per atom and volumes by 1% on average. Its competing phases and elements may have used one too. Put on one zero, their energies agreed within 0.13 meV per atom in nine of ten, but about one magnetic run in fifty ended in another state."}, "notes": ["A learned potential took the relaxation's first steps, and DFT finished it. No distortion of lower symmetry was looked for, except any that an order of spins or orbitals brings, so the crystal may be unstable against one.", "The hull is built from a list of measured and predicted phases of these elements, in the same method. Most of those were relaxed by a learned potential and then loosely by DFT, which in a few left the potential's cell as it was.", "In our tests the cohesive energies of 22 transition metals missed by 0.4 eV per atom on average, and a compound carries its elements' errors in proportion.", "A label such as Sr1 counts that element's sites, in the structure's order.", "Our list of phases has no other structure of this formula, so none was compared.", "The gap in r²SCAN is typically 20 to 30% too narrow, by our tests."], "values": {"formation_energy_eV_per_atom": -3.674, "energy_above_hull_meV_per_atom": 75, "cohesive_energy_eV_per_atom": 5.99, "band_gap_eV": 2.72, "gap_is_direct": false, "least_direct_gap_eV": 3.48, "density_g_per_cm3": 4.58, "volume_Å3_per_atom": 14.0, "magnetic_order": "none", "dimensions_of_bonding": 3, "is_polar": false, "nearest_neighbours_Å": {"Ti–O": 1.75, "Sr–F": 2.42, "Sr–O": 2.47}, "neighbours": {"Sr1": "4 F at 2.42 Å and 4 O at 2.81 Å", "Sr2": "4 O at 2.47 Å and 5 F (1 at 2.51 and 4 at 2.77 Å)", "Ti": "5 O (1 at 1.75 and 4 at 1.95 Å) and 1 F at 2.83 Å [TiO₅ square pyramid]", "O1": "1 Ti at 1.75 Å and 4 Sr at 2.81 Å", "O2": "2 Ti at 1.95 Å (150° apart) and 2 Sr at 2.47 Å", "F1": "4 Sr at 2.42 Å", "F2": "5 Sr (1 at 2.51 and 4 at 2.77 Å) and 1 Ti at 2.83 Å"}, "shortest_distances_of_other_pairs_Å": {"Sr–Ti": 3.4, "Sr–Sr": 3.78, "Ti–Ti": 3.78}, "lowest_mixture_of_other_formulas": [{"formula": "SrTiO3", "space_group": "I4/mcm", "share_of_atoms": 0.625, "formation_energy_eV_per_atom": -3.454, "structure_is_from": "the Materials Project"}, {"formula": "SrF2", "space_group": "Fm-3m", "share_of_atoms": 0.375, "formation_energy_eV_per_atom": -4.24, "structure_is_from": "the Materials Project"}], "energy_above_that_mixture_meV_per_atom": 75}, "measured": ["Measured: band gap 3.36 eV (powder, 295 K, diffuse reflectance)."], "structure": {"origin_choice": 2, "cell": {"a": 3.778, "c": 15.694}, "sites": [["Sr", "2c", 0.25, 0.25, 0.0967], ["Sr", "2c", 0.25, 0.25, 0.3966], ["Ti", "2c", 0.25, 0.25, 0.7372], ["O", "2c", 0.25, 0.25, 0.8484], ["O", "4f", 0.75, 0.25, 0.2948], ["F", "2a", 0.75, 0.25, 0], ["F", "2c", 0.25, 0.25, 0.5566]], "relaxed_in": "r²SCAN", "before_relaxation": {"source": "a calculated one from the Materials Cloud three-dimensional crystals database, as copied in the data set Massive Atomic Diversity", "space_group": "P4/nmm", "origin_choice": 2, "cell": {"a": 3.762, "c": 15.582}, "sites": [["Sr", "2c", 0.25, 0.25, 0.0966], ["Sr", "2c", 0.25, 0.25, 0.3966], ["Ti", "2c", 0.25, 0.25, 0.7367], ["O", "2c", 0.25, 0.25, 0.8488], ["O", "4f", 0.75, 0.25, 0.2954], ["F", "2a", 0.75, 0.25, 0], ["F", "2c", 0.25, 0.25, 0.5566]]}}, "notes_on_the_results": {"notes": ["Through its 4 O and 4 F, Sr1 shares faces with 4 Sr, edges with 4 Sr, and corners with 4 Sr and 4 Ti. Through its 4 O and 5 F, Sr2 shares faces with 4 Sr and 4 Ti, edges with 4 Sr, and corners with 4 Sr and 1 Ti. Through its 5 O and 1 F, Ti shares faces with 4 Sr, and corners with 5 Sr and 4 Ti (Ti–O–Ti 150°).", "The formation energy is relative to fcc Sr (ferromagnetic in r²SCAN, unlike the real metal; the moments lower that metal by about 8 meV per Sr atom), ω-Ti (lower in r²SCAN than its usual form), O₂ molecules and F₂ molecules.", "No moments survive from a start with parallel spins.", "The band gap is indirect, from A to Γ. The least direct gap lies at Z."]}, "run_times": {"relaxation_and_ground_state": ["r²SCAN single point, 2 runs (16 atoms): 10 s (36 k-points, spin-polarised) and 10 s (196 k-points) on 4 vCPUs (AMD EPYC).", "r²SCAN relaxation (16 atoms, 36 k-points, 6 steps): 11 s on 4 vCPUs (AMD EPYC).", "r²SCAN single point with band energies, 4 runs (16 atoms, 36 k-points): from 8 s (bands at 11 k-points) to 11 s (bands at 41 k-points) on 4 vCPUs (AMD EPYC), summing to 36 s.", "Together these used 4.5 vCPU-minutes."]}}